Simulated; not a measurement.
{"property": "migration barrier of a dopant or an impurity", "host": "BeO", "host_structure": "wurtzite", "guest": "Br", "defect": "interstitial Br", "charge": 1, "unpaired_electrons": 0, "choice_of_charge": "A rough first look in r²SCAN tried the charges +1 and −1. This one was taken as the lowest of those over part of the gap. It needn't be the stable one at a given Fermi level.", "definition": "The highest point of the lowest path that was found on which the guest can travel without end in at least one direction, counted from the defect's lowest form (a form is a relaxed local minimum), at a fixed charge and spin. As for diffusion in equilibrium, the path needn't pass through that form, though a guest that starts there has to get out of it first. The guest may take a host atom's site while that atom stays beside it (within 3.3 Å for the lowest form, unless the path has a lower one, and about 4.6 Å on the way, or 0.3 Å more in the larger cell). It leaves out the energy to form the defect, and any trapping at others.", "method": "Plane-wave PAW DFT in our DFT code, on the host's r²SCAN lattice, with the supercell fixed and all atoms free. Forms were relaxed from many starts and joined by climbing-image elastic bands, in r²SCAN at 420 eV, in 144 sites with one mean-value k-point. The search then went on from its low forms and hops in 432 sites with the Γ point. In all it took 158 relaxations and 135 bands in r²SCAN. r²SCAN's barrier is from single points on the deciding structures, at 520 eV with one mean-value k-point. HSE06's adds to each of those the change from r²SCAN to HSE06 in the 144-site cell, where both relaxed the forms and the bands. HSE06 had no search of its own. The barrier has no spin polarisation. Single points at 420 eV, with the searches' k-points, then tested the lowest form and the highest saddle against r²SCAN's triplet and, if that lay under 2.5 eV above, against a start with opposite spins. Warnings about magnetism can come from those. A charged cell has a uniform background, and no correction, which would nearly cancel in a barrier. There is no zero-point, thermal, spin–orbit or added dispersion term.", "known_errors": "Against measured barriers of interstitials, r²SCAN missed 13 in covalent semiconductors, mostly silicon, by 0.11 eV on average (at worst 0.75 too low); 5 of H, Li and He in TiO₂, SnO₂ and In₂O₃ by 0.42 eV on average (at worst 1.15 too low); and 10 loosely measured ones, most in nitrides, by 0.43 eV on average (at worst 1.15 too low). HSE06 did about as well. None was of a halogen or in HfO₂, ZrO₂ or Al₂O₃, and a measured barrier can include trapping or be along a harder direction. The search can miss a lower form or path. A second one, with other random starts and twice the effort, moved 3 of 97 barriers by over 0.1 eV. VASP, on the same structures, came within 0.02 eV of 18 r²SCAN barriers of closed-shell defects in hosts with a gap, on average, and 0.11 at worst.", "migration_barrier_eV": {"r2SCAN": 2.18, "HSE06": 2.3}, "r2SCAN_barrier_is_for_travel": "within the (0 0 1) plane", "directions": {"about": "These are r²SCAN's as relaxed, and those by extent count from form A. Directions and planes are in the conventional cell, and stand for their equivalents, which together may span more dimensions than one path does. All but the lowest had a lighter search, and so are upper bounds.", "r2SCAN_barriers_by_extent_of_travel_eV": {"within the (0 0 1) plane": 2.18, "in all three dimensions": 2.31}, "if_it_never_rests_on_a_host_site": {"r2SCAN_barrier_eV": 1.34, "from_a_form_whose_r2SCAN_energy_is_eV": 0.83, "which_is": "Br 1.0 Å from a site of Be, with a displaced Be atom 2.0 Å from it. Nearest to the guest are 1 O at 1.76 Å, 1 O at 2.02 Å and 2 Be at 2.04 to 2.12 Å."}}, "path": {"about": "Structures and energies here are r²SCAN's as relaxed, before the final single points, and energies count from form A. A letter stands for all of a form's copies by symmetry, and a hop may be taken either way. Up to five of the lowest forms are listed, with those on the path. Other atoms than those named may lie well off their sites.", "forms": {"A": {"r2SCAN_energy_eV": 0.0, "is": "Br on a site of O, with a displaced O atom 2.8 Å from it. Nearest to the guest are 4 Be at 2.08 Å."}, "B": {"r2SCAN_energy_eV": 0.01, "is": "Br on a site of O, with a displaced O atom 2.7 Å from it. Nearest to the guest are 4 Be at 2.05 to 2.14 Å."}, "C": {"r2SCAN_energy_eV": 0.23, "is": "Br on a site of O, with a displaced O atom 2.8 Å from it. Nearest to the guest are 4 Be at 2.06 to 2.13 Å."}, "D": {"r2SCAN_energy_eV": 0.31, "is": "Br on a site of O, with a displaced O atom 3.3 Å from it. Nearest to the guest are 4 Be at 2.06 to 2.13 Å."}, "E": {"r2SCAN_energy_eV": 0.37, "is": "Br on a site of O, with a displaced O atom 4.1 Å from it. Nearest to the guest are 4 Be at 2.06 to 2.13 Å."}, "F": {"r2SCAN_energy_eV": 0.67, "is": "Br on a site of O, with a displaced O atom 3.3 Å from it. Nearest to the guest are 4 Be at 2.04 to 2.13 Å."}, "G": {"r2SCAN_energy_eV": 0.75, "is": "Br on a site of O, with a displaced O atom 2.5 Å from it. Nearest to the guest are 4 Be at 2.04 to 2.13 Å and 1 O at 2.53 Å."}, "H": {"r2SCAN_energy_eV": 0.83, "is": "Br 1.0 Å from a site of Be, with a displaced Be atom 2.0 Å from it. Nearest to the guest are 1 O at 1.76 Å, 1 O at 2.02 Å and 2 Be at 2.04 to 2.12 Å."}, "I": {"r2SCAN_energy_eV": 0.93, "is": "Br on a site of O, with a displaced O atom 3.7 Å from it. Nearest to the guest are 4 Be at 2.07 to 2.12 Å and 1 O at 2.34 Å."}, "J": {"r2SCAN_energy_eV": 2.12, "is": "Br 0.9 Å from a site of Be, with a displaced Be atom 2.1 Å from it. Nearest to the guest are 2 O at 1.87 to 1.89 Å, 1 Be at 2.06 Å and 2 Be at 2.29 to 2.34 Å."}}, "hops": [{"hop": 1, "between": ["G", "A"], "largest_moves": "O by 1.6 Å", "r2SCAN_energies_along_it_eV": [0.75, 0.99, 1.82, 1.23, 0.34, 0.0]}, {"hop": 2, "between": ["G", "F"], "largest_moves": "O by 0.8 Å and O by 0.8 Å", "r2SCAN_energies_along_it_eV": [0.75, 0.99, 0.89, 0.79, 0.67]}, {"hop": 3, "between": ["F", "D"], "largest_moves": "O by 1.4 Å", "r2SCAN_energies_along_it_eV": [0.67, 0.85, 0.98, 1.45, 1.07, 0.57, 0.31]}, {"hop": 4, "between": ["D", "E"], "largest_moves": "O by 1.0 Å and O by 1.0 Å", "r2SCAN_energies_along_it_eV": [0.31, 0.68, 1.2, 1.01, 0.58, 0.37]}, {"hop": 5, "between": ["C", "E"], "largest_moves": "O by 1.7 Å", "r2SCAN_energies_along_it_eV": [0.23, 0.6, 1.24, 1.96, 1.13, 0.65, 0.37]}, {"hop": 6, "between": ["C", "I"], "largest_moves": "O by 1.0 Å and O by 0.9 Å", "r2SCAN_energies_along_it_eV": [0.23, 0.62, 1.02, 0.98, 0.93]}, {"hop": 7, "between": ["H", "I"], "largest_moves": "O by 1.6 Å and Br by 0.8 Å", "r2SCAN_energies_along_it_eV": [0.83, 0.92, 1.32, 1.6, 1.67, 1.03, 0.93]}, {"hop": 8, "between": ["H", "J"], "largest_moves": "Br by 1.3 Å and Be by 1.2 Å", "r2SCAN_energies_along_it_eV": [0.83, 1.0, 1.58, 2.11, 2.18, 2.12], "is_the_highest": true}, {"hop": 9, "between": ["J", "J"], "largest_moves": "Be by 0.6 Å", "r2SCAN_energies_along_it_eV": [2.12, 2.12, 2.12, 2.12, 2.12]}], "a_sequence_of_hops_that_repeats": [1, 2, 3, 4, 5, 6, 7, 8, 9, 8, 7, 6, 5, 4, 3, 2, 1], "at_the_highest_saddle": "Nearest to the guest are 2 O at 1.80 to 1.96 Å and 1 Be at 1.97 Å."}, "r2SCAN_as_relaxed_by_sites_in_the_supercell_eV": {"144": 2.24, "432": 2.18, "144, for the larger cell's form and saddle": 2.24}, "structures": {"about": "The cells are the host's r²SCAN ones. The atoms are those within 4.5 Å of the guest, in Å from it, as r²SCAN relaxed them. The saddle needn't lie beside the lowest form.", "space_group": "P6_3mc (186)", "conventional_cell_ang": [[2.69, 0.0, 0.0], [-1.345, 2.33, 0.0], [0.0, 0.0, 4.37]], "supercell_ang": [[0.0, 13.979, 0.0], [-12.106, 6.99, 0.0], [0.0, 0.0, 17.479]], "lowest_form": ["Br 0.00 0.00 0.00", "Be 0.33 -0.19 -2.05", "Be 1.70 0.93 0.75", "Be 0.04 -1.94 0.75", "Be -1.68 0.97 0.77", "O -1.77 1.02 -1.73", "O 1.43 2.37 0.10", "O -1.33 -2.42 0.10", "O 1.56 0.75 -2.21", "O 0.13 -1.73 -2.21", "O -1.36 0.79 2.33", "O 2.81 -0.01 0.10", "O 1.42 -2.43 0.10", "O -2.81 -0.03 0.20", "O -1.38 2.45 0.20", "Be 0.03 -0.02 2.83", "O 1.42 0.78 2.32", "O 0.04 -1.62 2.32", "O -0.88 0.51 -2.65", "Be 1.41 2.31 -1.59", "Be -1.30 -2.37 -1.59", "Be -2.69 -1.60 0.67", "Be 0.04 3.13 0.67", "Be -1.40 2.52 -1.45", "Be -2.88 -0.04 -1.45", "Be 2.75 -1.59 0.64", "Be 2.83 -0.03 -1.59", "Be 1.44 -2.44 -1.59", "O 0.01 3.06 -2.07", "O -2.64 -1.54 -2.07", "O 2.76 -1.59 -2.10", "O 0.04 3.09 2.31", "O -2.66 -1.58 2.31", "O 2.73 -1.57 2.28", "Be -1.32 2.35 2.86", "Be -2.70 -0.03 2.86", "Be 1.39 2.34 2.86", "Be -1.33 -2.38 2.86", "Be 2.76 -0.03 2.85", "Be 1.41 -2.38 2.85", "Be 1.48 0.76 -3.87", "Be 0.08 -1.66 -3.87", "Be 2.77 3.14 0.63", "Be -1.34 -3.97 0.63", "Be -4.12 0.77 0.68", "Be -2.73 3.19 0.68", "Be 4.15 0.76 0.63", "Be 1.42 -3.98 0.63", "Be -1.25 0.72 -4.11", "O 0.17 -0.10 -4.44", "O 0.04 -0.02 4.46"], "highest_saddle": ["Br 0.00 0.00 0.00", "O -0.67 1.67 0.02", "O 1.04 -1.65 -0.18", "Be -1.29 -1.03 1.07", "Be 0.85 2.02 0.59", "Be -0.61 0.95 -2.06", "Be 2.23 -0.59 0.52", "O 2.22 1.06 -0.04", "Be 0.81 -1.48 -1.83", "O -0.64 -0.68 -2.36", "O -0.74 -0.67 2.43", "O -2.19 -1.53 -0.03", "Be 2.13 0.99 -1.69", "Be -2.09 1.93 0.58", "O 0.74 1.77 2.20", "O 0.76 1.75 -2.25", "Be -2.00 -1.42 -1.74", "Be -0.64 1.01 2.77", "O 2.06 -0.59 2.15", "O 2.10 -0.58 -2.25", "Be 0.74 -1.40 2.76", "Be 0.78 -3.05 0.51", "O -3.30 0.97 -0.01", "O -2.00 1.76 2.21", "O -1.98 1.74 -2.25", "Be -3.44 -0.59 0.50", "Be 2.09 0.98 2.71", "O 0.82 3.47 -0.02", "O 0.72 -2.93 2.16", "Be -2.04 -3.07 0.49", "O 3.51 -1.37 -0.03", "O -0.63 -3.72 -0.03", "Be 0.75 3.33 -1.68", "Be -3.31 0.96 -1.69", "O 0.74 -3.00 -2.28", "Be -2.09 -1.43 2.93", "Be 3.50 1.79 0.51", "O -2.05 3.44 -0.02", "O -3.31 -0.60 2.18", "O -3.32 -0.60 -2.22", "Be -0.63 -0.65 -3.96", "Be 3.45 -1.37 -1.69", "O -1.97 -2.91 2.17", "Be -0.62 -3.73 -1.71", "O -1.97 -2.96 -2.23", "Be -1.97 3.32 -1.67", "Be -0.62 4.14 0.51", "O 2.12 -3.78 -0.03", "Be 0.77 1.75 -3.91", "Be 0.73 3.33 2.73", "Be -3.33 0.98 2.73", "O 3.44 1.76 2.17", "Be 2.09 -0.59 -3.90", "O 3.45 1.76 -2.23"]}, "warnings_in_any_run_including_those_set_aside": {"cutoff_below_recommended": "The cutoff of 420 eV is below the recommended 500 eV.", "neb_end_point": "The last end point has a residual force of 0.208 eV/Å, so the barrier from this end point is underestimated.", "lost_moment": "An atom or the cell lost its initial magnetic moment."}, "run_times": ["a first look at one charge, with several r²SCAN relaxations side by side, in our DFT code (145 atoms): 172 s on 16 vCPUs (AMD EPYC).", "a stretch of the search, which is many r²SCAN relaxations and elastic bands, in our DFT code, 4 runs (145 to 433 atoms): 4,089 to 6,392 s each on 16 vCPUs (AMD EPYC).", "r²SCAN single point, in our DFT code, 2 runs (145 atoms): 12 to 19 s each on 16 vCPUs (AMD EPYC).", "r²SCAN single point, at the higher cutoff and on the finer mesh, in our DFT code, 7 runs (433 atoms): 74 to 88 s each on 16 vCPUs (AMD EPYC).", "relaxations in r²SCAN and then in HSE06, in our DFT code, 2 runs (145 atoms): 67 to 86 s each on 16 vCPUs (AMD EPYC).", "elastic bands in r²SCAN and then in HSE06, with their ends' relaxations, in our DFT code, 5 runs (145 atoms): 340 to 410 s each on 16 vCPUs (AMD EPYC).", "HSE06 single point, in our DFT code (145 atoms): 56 s on 16 vCPUs (AMD EPYC).", "r²SCAN single points that test a closed shell against spin-polarised states, in our DFT code, 3 runs (145 to 433 atoms): 45 to 161 s each on 16 vCPUs (AMD EPYC)."]}